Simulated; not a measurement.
{"formula": "TiNb6Mo2", "space_group": "C2/m", "property": "plasma frequency and Fermi velocity", "method": {"name": "r²SCAN", "program": "The DFT code and BoltzTraP2 26.3.1", "known_error": "In our tests on 28 metals, its plasma frequencies missed the measured ones by 13% in the median and were mostly too high, most of all in the magnets Fe and FeSn, at 1.7 and 2.6 times the measured."}, "notes": ["BoltzTraP2 interpolated the bands from 7718 irreducible k-points. The sums over the Fermi surface are at 300 K, without spin–orbit coupling. The plasma frequency is Drude's, unscreened. All electrons are taken to have one mean free path λ, which isn't calculated. Correlations that make electrons heavier are left out."], "values": {"plasma_frequency_eV": 5.53, "rms_fermi_velocity_1e5_m_per_s": 4.19, "resistivity_times_mean_free_path_1e-16_ohm_m2": 7.33, "lowest_plasma_frequency_eV": 4.7, "highest_plasma_frequency_eV": 6.77, "resistivity_times_mean_free_path_along_best_axis_1e-16_ohm_m2": 4.81, "resistivity_times_mean_free_path_along_worst_axis_1e-16_ohm_m2": 10.6}, "structure": {"cell": {"a": 10.359, "b": 3.245, "c": 9.846, "beta": 109.82}, "sites": [["Ti", "2a", 0, 0, 0], ["Nb", "4i", 0.0045, 0, 0.3267], ["Nb", "4i", 0.3239, 0, 0.113], ["Nb", "4i", 0.331, 0, 0.4374], ["Mo", "4i", 0.3355, 0, 0.7773]], "relaxed_in": "r²SCAN", "starting_structure": "a calculated one from the Alexandria database"}, "ground_state": {"method": "r²SCAN", "program": "dft", "energy_above_hull_meV_per_atom": 12, "magnetic_order": "none"}, "notes_on_the_results": {"notes": ["The plasma frequency is 6.77 eV along b, 4.89 at 6° from the normal to the ab plane and 4.70 at 6° from a, with a root mean square of 5.53. On their own k-mesh, these sums have 1.15 states per eV and atom at the Fermi level.", "The resistivity times λ is 4.81 × 10⁻¹⁶ Ω m² along b, 9.36 at 5° from the normal to the ab plane and 10.6 at 5° from a, with a harmonic mean of 7.33."]}, "run_times": {"this_property": ["r²SCAN single point with band energies, 15 runs (9 atoms, 288 k-points): from 12 s (bands at 132 k-points) to 32 s (bands at 1,384 k-points) on 16 vCPUs (AMD EPYC), summing to 5.9 min.", "BoltzTraP2, band interpolation and Boltzmann transport, 4 runs (9 atoms, 11 bands): from 7 s (132 irreducible k-points) to 58 s (2,769 irreducible k-points) on 4 vCPUs (AMD EPYC), summing to 84 s.", "BoltzTraP2, band interpolation and Boltzmann transport (9 atoms, 11 bands, 7,718 irreducible k-points): 2.6 min on 32 vCPUs (AMD EPYC).", "Together these used 3.0 vCPU-hours."]}}